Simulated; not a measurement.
{"property": "hyperfine couplings of a paramagnetic defect, as ESR and ENDOR would see them", "host": "hafnon, HfSiO₄", "formula": "HfSiO4", "defect": "N on a site of O next to an interstitial H", "symbol": "N_O–H_i", "charge": 1, "spin_S": "1/2", "method": "Every coupling is calculated by DFT, and not measured, in the plane-wave PAW program VASP 6.6.1 (a patched build), with the tensors as in Szász, Hornos, Marsman and Gali (Phys. Rev. B 88, 075202). Each is under its method's name: the screened hybrid HSE06; DD-PBE0, an unscreened hybrid with a share of 1/ε∞ = 0.269 of exact exchange (with ε∞ from r²SCAN in our DFT code); the meta-GGA r²SCAN; or the GGA PBEsol. With less exact exchange a trapped carrier tends to spread further. The cell has 180 sites, on r²SCAN's lattice from our DFT code, with the Γ point alone, a cutoff of 400 eV and the PAW files H, Hf_sv, N, O and Si_GW. The starting structure and the spin came from an earlier search over sites, shapes and spins, in r²SCAN and HSE06 in our DFT code. HSE06 relaxed it at that spin, aiming at forces under 0.05 eV/Å. Each method was then made self-consistent at that one structure and spin, from HSE06's orbitals. The contact term includes VASP's perturbative term for the core's polarisation at N and O, which VASP finds with a GGA's potential in every method. It leaves out the frozen core's polarisation at Hf and Si. No quadrupole coupling is given for Hf, as the field gradient there depends too much on the PAW file or on spin–orbit coupling. The calculation is scalar-relativistic, with no spin–orbit coupling, and so has no g shift and no orbital term. It has no vibrations either. Nuclear spins, moments and abundances are from EasySpin's table, after Stone (IAEA INDC(NDS)-0658 and 0650).", "lab_check": "For nuclei other than transition-metal guests' own, the method passed its check against 73 measured couplings of 45 centres: HSE06's median error in a coupling's size was 7%, with 65 within 30%. DD-PBE0's was 7%, r²SCAN's 10% and PBEsol's 19%. HSE06's median error in 16 measured quadrupole couplings' sizes was 8%, and 58 of 71 centres had the point group of their source's model. Signs weren't checked, and many of the measured values were read from abstracts or from others' tables. Another 8 measured centres have no finished calculation.", "known_error": "In tests in HSE06 on a few centres, the largest coupling of the atom with the most spin changed by up to 7% in a cell twice as large (5 centres, in SiC, AlN, Si₃N₄ and HfO₂), by up to 3% with a higher cutoff and finer grids (9 centres), and by under 1% when relaxed further (10). In the first two of those tests, weaker couplings changed by up to 11% and 6%. All of those were at the Γ point. For five more centres in smaller cells of InGaZnO₄, In₂O₃ and ZnO, three of them at a mean-value point, the higher cutoff and finer grids changed none by over 4%. In narrower gaps the spin reaches further, and the errors are larger: for Se⁺ in Si, in PBEsol, 512 sites on a mesh changed the nearest Si's coupling by about 20%, and a weaker one by over a factor of two. Each PAW file was tested on a few small radicals or free ions, against all-electron X2C in PySCF in the same functional, with the coupling's operator by our own code. Each isotope below has VASP's error in a for the worst test with s-like spin, and for the worst with pure p or d spin, whose a comes from polarisation alone, where there was such a test. Those errors are percentages of the all-electron HSE06 value, and a positive one lies on the side away from zero. With p or d spin, much of r²SCAN's and PBEsol's difference from HSE06 in a is this error in the core's treatment, so b and the atoms' spins compare the functionals more fairly. The field gradients weren't tested in that way. Quadrupole couplings of B, Zn, Ga, Ge and In may be somewhat off. Searching 61 defects again, with three times the random moves, found a lower state at 7 of their 183 stable charges (4%).", "definitions": "Couplings are for H = S·A·I, with the state's whole spin S, and include the sign of the isotope's magnetic moment. The isotropic part a is the contact term. The axial part b is half of the dipolar principal value of largest size, so an axial tensor has a + 2b along its axis and a − b across it. At g = 2, 28.0 MHz splits a line by 1 mT. Vzz is the electric field gradient's principal value of largest size, and η is |Vxx − Vyy|/|Vzz|. In the methods other than HSE06, b and Vzz are from the principal values whose axes lie nearest to HSE06's. An atom's spin is the net spin, in electrons, of all the space that is nearer to it than to any other atom, so a vacancy's is shared among its neighbours. The parts by angular momentum are those within its PAW sphere, which misses much of a diffuse orbital and can take in some of a neighbour's. Places are in Å from the defect's middle. They and the axes are in the Cartesian frame of the primitive cell below. A small v is a vacancy.", "notes": ["In the search this charge was never the lowest, at any Fermi level in the gap, so it would be seen only out of equilibrium, as after light or irradiation."], "structure_in_HSE06": {"in_words": "One N lies 0.42 Å from a 3-fold site of O, with 1 H at 1.03 Å, 1 Si at 1.75 Å and 2 Hf at 2.23 to 2.69 Å. One H lies between the sites, with 1 N at 1.03 Å, 2 O at 1.92 to 2.30 Å and 1 Si at 2.22 Å. Those two atoms are 1.03 Å apart.", "atoms_as_element_x_y_z_spin": ["N -0.02 0.52 -0.01 0.73", "H 0.02 -0.52 0.01 0.03", "Si -1.48 0.82 -0.94 0.00", "O -0.15 -2.37 -0.42 0.00", "Hf 2.06 0.87 0.67 -0.01", "O -1.35 -1.20 1.71 0.03", "O 1.95 -0.38 -1.26 0.09", "O 1.96 -1.23 1.06 0.00", "Si -1.38 -2.45 0.65 0.00", "O -1.51 -0.39 -2.00 0.02", "O -2.53 0.86 0.28 0.04", "O 0.69 0.84 2.51 0.02", "Hf -1.43 0.85 2.26 0.01", "O 1.95 2.05 -1.24 0.01", "O -1.39 2.06 -1.94 0.01", "Hf 1.96 -2.47 -0.85 0.00"]}, "spin_on_all_atoms_by_element": {"HSE06": {"H": 0.03, "Hf": 0.0, "N": 0.73, "O": 0.23, "Si": 0.0}, "DD-PBE0": {"H": 0.03, "Hf": 0.0, "N": 0.74, "O": 0.22, "Si": 0.0}, "r²SCAN": {"H": 0.03, "Hf": 0.0, "N": 0.7, "O": 0.27, "Si": -0.01}, "PBEsol": {"H": 0.03, "Hf": 0.01, "N": 0.61, "O": 0.35, "Si": 0.0}}, "isotopes": {"¹⁴N": {"I": "1", "γ/2π_MHz/T": 3.078, "Q_barn": 0.02044, "natural_abundance_percent": 99.632, "tests_on_radicals": {"with s-like spin": {"all_electron_a_in_HSE06_MHz": 127, "VASP's_error_percent": {"HSE06": 2, "r²SCAN": 13, "PBEsol": 5}}, "with pure p spin": {"all_electron_a_in_HSE06_MHz": 26.2, "VASP's_error_percent": {"HSE06": 6, "r²SCAN": 67, "PBEsol": 22}}, "VASP's_error_in_b_in_HSE06_percent": 3}}, "¹H": {"I": "1/2", "γ/2π_MHz/T": 42.577, "natural_abundance_percent": 99.9885, "tests_on_radicals": {"with s-like spin": {"all_electron_a_in_HSE06_MHz": 1440, "VASP's_error_percent": {"HSE06": 0, "r²SCAN": 1, "PBEsol": 0}}}}, "¹⁷O": {"I": "5/2", "γ/2π_MHz/T": -5.774, "Q_barn": -0.0256, "natural_abundance_percent": 0.038, "tests_on_radicals": {"with s-like spin": {"all_electron_a_in_HSE06_MHz": -275, "VASP's_error_percent": {"HSE06": 3, "r²SCAN": 15, "PBEsol": 6}}, "with pure p spin": {"all_electron_a_in_HSE06_MHz": -58.8, "VASP's_error_percent": {"HSE06": 5, "r²SCAN": 69, "PBEsol": 19}}, "VASP's_error_in_b_in_HSE06_percent": 2}}, "²⁹Si": {"I": "1/2", "γ/2π_MHz/T": -8.465, "natural_abundance_percent": 4.6832, "tests_on_radicals": {"with s-like spin": {"all_electron_a_in_HSE06_MHz": -416, "VASP's_error_percent": {"HSE06": 1, "r²SCAN": -5, "PBEsol": 2}}, "with pure p spin": {"all_electron_a_in_HSE06_MHz": -145, "VASP's_error_percent": {"HSE06": 3, "r²SCAN": -15, "PBEsol": 8}}, "VASP's_error_in_b_in_HSE06_percent": -1}}, "¹⁷⁷Hf": {"I": "7/2", "γ/2π_MHz/T": 1.728, "Q_barn": 3.37, "natural_abundance_percent": 18.6, "tests_on_radicals": {"with pure d spin": "none", "with s-like spin": {"all_electron_a_in_HSE06_MHz": 511, "VASP's_error_percent": {"HSE06": 10, "r²SCAN": 10, "PBEsol": 12}}, "VASP's_error_in_b_in_HSE06_percent": -7}}}, "about_the_shells": "No symmetry was imposed on the runs. The approximate point group has those of the crystal's operations that keep the nearby atoms within 0.07 Å (0.2 Å in a flexible network, if its bonds match), and the main spins and their couplings within 15%, in HSE06 or on a mesh if one was run. Spins and tensors are averaged over it, since the supercell and its k-point often have less symmetry than the defect. Where they split like nuclei by more than that, the group found is too low. A shell is the nuclei of one element that lie about as far from the defect's middle and whose principal values match within about 5% of the largest, by symmetry or by chance. Its values are their mean, and its place, neighbours and axis are those of one of them. Only the defect's own atoms, those with the most spin and the most strongly coupled are given, and none that lies nearly as close to the defect's image in the next cell. The values are for one frozen structure, whose spin can be gathered on fewer atoms than ESR finds. A real centre that hops or tunnels between like distortions shows their average, and one on another of the host's sites may differ.", "approximate_point_group": "C1", "shells": [{"nucleus": "¹⁴N", "count": 1, "role": "the defect's own and the one with the most spin in HSE06", "place_Å": "-0.02 0.52 -0.01", "neighbours": "1 H at 1.03 Å, 1 Si at 1.75 Å and 2 Hf at 2.23 to 2.69 Å", "spin_on_each_atom": {"HSE06": 0.734, "DD-PBE0": 0.742, "r²SCAN": 0.703, "PBEsol": 0.609}, "spin_in_its_sphere_in_HSE06": {"s": 0.019, "p": 0.512}, "isotropic_a_MHz": {"HSE06": 25.2, "DD-PBE0": 25.5, "r²SCAN": 47.1, "PBEsol": 17.6}, "core's_part_of_a_in_HSE06_MHz": -37.6, "axial_b_MHz": {"HSE06": 38.0, "DD-PBE0": 38.4, "r²SCAN": 37.0, "PBEsol": 31.4}, "principal_values_in_HSE06_MHz": [101, -12.8, -12.7], "axis_of_b_in_HSE06": "-0.54 0.00 0.84", "quadrupole_coupling_eQVzz/h_MHz": {"HSE06": 4.62, "DD-PBE0": 4.69, "r²SCAN": 4.29, "PBEsol": 3.71}, "η_in_HSE06": 0.57}, {"nucleus": "¹H", "count": 1, "role": "the defect's own", "place_Å": "0.02 -0.52 0.01", "from_the_nearest_atom_with_the_most_spin_Å": 1.03, "neighbours": "1 N at 1.03 Å and 1 Hf at 2.55 Å", "spin_on_each_atom": {"HSE06": 0.033, "DD-PBE0": 0.034, "r²SCAN": 0.028, "PBEsol": 0.028}, "spin_in_its_sphere_in_HSE06": {"s": -0.011, "p": 0.005}, "isotropic_a_MHz": {"HSE06": -46.9, "DD-PBE0": -47.6, "r²SCAN": -46.6, "PBEsol": -33.9}, "axial_b_MHz": {"HSE06": 25.7, "DD-PBE0": 26.0, "r²SCAN": 25.0, "PBEsol": 21.6}, "principal_values_in_HSE06_MHz": [-90.6, -54.7, 4.56], "axis_of_b_in_HSE06": "-0.04 1.00 -0.05"}, {"nucleus": "¹⁷O", "count": 1, "place_Å": "1.95 -0.38 -1.26", "from_the_nearest_atom_with_the_most_spin_Å": 2.5, "neighbours": "1 Si at 1.63 Å and 2 Hf at 2.14 to 2.30 Å", "spin_on_each_atom": {"HSE06": 0.085, "DD-PBE0": 0.082, "r²SCAN": 0.096, "PBEsol": 0.117}, "spin_in_its_sphere_in_HSE06": {"s": 0.003, "p": 0.075}, "isotropic_a_MHz": {"HSE06": -21.4, "DD-PBE0": -21.7, "r²SCAN": -24.8, "PBEsol": -16.4}, "core's_part_of_a_in_HSE06_MHz": 12.4, "axial_b_MHz": {"HSE06": -15.0, "DD-PBE0": -14.6, "r²SCAN": -16.5, "PBEsol": -19.0}, "principal_values_in_HSE06_MHz": [-51.5, -6.61, -6.09], "axis_of_b_in_HSE06": "0.87 -0.29 -0.40", "quadrupole_coupling_eQVzz/h_MHz": {"HSE06": -2.34, "DD-PBE0": -2.37, "r²SCAN": -2.11, "PBEsol": -1.89}, "η_in_HSE06": 0.78}, {"nucleus": "²⁹Si", "count": 1, "place_Å": "-1.48 0.82 -0.94", "from_the_nearest_atom_with_the_most_spin_Å": 1.75, "neighbours": "3 O at 1.60 to 1.61 Å and 1 N at 1.75 Å", "spin_on_each_atom": {"HSE06": -0.002, "DD-PBE0": -0.002, "r²SCAN": -0.005, "PBEsol": -0.001}, "spin_in_its_sphere_in_HSE06": {"s": -0.003, "p": -0.008, "d": 0.002}, "isotropic_a_MHz": {"HSE06": 28.5, "DD-PBE0": 28.8, "r²SCAN": 28.9, "PBEsol": 24.2}, "axial_b_MHz": {"HSE06": -0.31, "DD-PBE0": -0.32, "r²SCAN": -0.23, "PBEsol": -0.25}, "principal_values_in_HSE06_MHz": [29.0, 28.5, 27.8], "axis_of_b_in_HSE06": "0.79 -0.58 0.20"}, {"nucleus": "¹⁷O", "count": 1, "place_Å": "-2.53 0.86 0.28", "from_the_nearest_atom_with_the_most_spin_Å": 2.54, "neighbours": "1 Si at 1.61 Å and 2 Hf at 2.18 to 2.26 Å", "spin_on_each_atom": {"HSE06": 0.042, "DD-PBE0": 0.041, "r²SCAN": 0.045, "PBEsol": 0.052}, "spin_in_its_sphere_in_HSE06": {"s": 0.001, "p": 0.036}, "isotropic_a_MHz": {"HSE06": -7.83, "DD-PBE0": -8.03, "r²SCAN": -9.34, "PBEsol": -4.91}, "core's_part_of_a_in_HSE06_MHz": 6.05, "axial_b_MHz": {"HSE06": -7.64, "DD-PBE0": -7.52, "r²SCAN": -8.26, "PBEsol": -8.71}, "principal_values_in_HSE06_MHz": [-23.1, -0.28, -0.09], "axis_of_b_in_HSE06": "0.95 -0.18 0.24", "quadrupole_coupling_eQVzz/h_MHz": {"HSE06": 3.44, "DD-PBE0": 3.43, "r²SCAN": 3.23, "PBEsol": 3.21}, "η_in_HSE06": 0.6}, {"nucleus": "¹⁷O", "count": 1, "place_Å": "0.69 0.84 2.51", "from_the_nearest_atom_with_the_most_spin_Å": 2.64, "neighbours": "1 Si at 1.64 Å and 2 Hf at 2.14 to 2.29 Å", "spin_on_each_atom": {"HSE06": 0.025, "DD-PBE0": 0.024, "r²SCAN": 0.027, "PBEsol": 0.033}, "spin_in_its_sphere_in_HSE06": {"s": 0.002, "p": 0.021}, "isotropic_a_MHz": {"HSE06": -12.9, "DD-PBE0": -13.1, "r²SCAN": -13.9, "PBEsol": -10.4}, "core's_part_of_a_in_HSE06_MHz": 3.25, "axial_b_MHz": {"HSE06": -4.28, "DD-PBE0": -4.19, "r²SCAN": -4.69, "PBEsol": -5.26}, "principal_values_in_HSE06_MHz": [-21.5, -8.77, -8.51], "axis_of_b_in_HSE06": "-0.06 0.14 0.99", "quadrupole_coupling_eQVzz/h_MHz": {"HSE06": 3.39, "DD-PBE0": 3.38, "r²SCAN": 3.18, "PBEsol": 3.16}, "η_in_HSE06": 0.8}, {"nucleus": "¹⁷⁷Hf", "count": 1, "place_Å": "2.06 0.87 0.67", "from_the_nearest_atom_with_the_most_spin_Å": 2.23, "neighbours": "7 O at 2.04 to 2.30 Å, 1 N at 2.23 Å and 1 H at 2.55 Å", "spin_on_each_atom": {"HSE06": -0.01, "DD-PBE0": -0.01, "r²SCAN": -0.01, "PBEsol": -0.008}, "spin_in_its_sphere_in_HSE06": {"d": -0.01}, "isotropic_a_MHz": {"HSE06": -15.1, "DD-PBE0": -15.1, "r²SCAN": -16.4, "PBEsol": -13.3}, "axial_b_MHz": {"HSE06": -0.33, "DD-PBE0": -0.31, "r²SCAN": -0.31, "PBEsol": -0.52}, "principal_values_in_HSE06_MHz": [-15.7, -14.9, -14.7], "axis_of_b_in_HSE06": "-0.07 0.16 0.98"}, {"nucleus": "¹⁷O", "count": 1, "place_Å": "-1.35 -1.20 1.71", "from_the_nearest_atom_with_the_most_spin_Å": 2.77, "neighbours": "1 Si at 1.64 Å and 2 Hf at 2.12 to 2.31 Å", "spin_on_each_atom": {"HSE06": 0.025, "DD-PBE0": 0.025, "r²SCAN": 0.03, "PBEsol": 0.037}, "spin_in_its_sphere_in_HSE06": {"s": 0.001, "p": 0.022}, "isotropic_a_MHz": {"HSE06": -5.99, "DD-PBE0": -6.09, "r²SCAN": -7.4, "PBEsol": -4.12}, "core's_part_of_a_in_HSE06_MHz": 3.67, "axial_b_MHz": {"HSE06": -4.72, "DD-PBE0": -4.63, "r²SCAN": -5.38, "PBEsol": -6.13}, "principal_values_in_HSE06_MHz": [-15.4, -1.35, -1.19], "axis_of_b_in_HSE06": "0.62 0.54 -0.57", "quadrupole_coupling_eQVzz/h_MHz": {"HSE06": -2.97, "DD-PBE0": -2.98, "r²SCAN": -2.77, "PBEsol": -2.61}, "η_in_HSE06": 0.96}], "agreement_between_methods": {"about": "Each is against HSE06. The overlap is 1 − Σ|s − s′|/Σ(|s| + |s′|) over all atoms, and is 1 where their spins are the same. The counts and the mean are over the shells above that have a principal value of 5 MHz or more in HSE06, and the mean is of the changes' sizes, in the principal value whose axis lies nearest to that of HSE06's largest. DD-PBE0 has nearly HSE06's share of exact exchange in this host, so their agreement is little test.", "DD-PBE0": {"overlap_of_the_atoms'_spins": 0.99, "shells_with_the_same_sign_of_a": "8 of 8", "same_strongest_shell": true, "mean_change_in_the_largest_principal_value_percent": 1}, "r²SCAN": {"overlap_of_the_atoms'_spins": 0.96, "shells_with_the_same_sign_of_a": "8 of 8", "same_strongest_shell": true, "mean_change_in_the_largest_principal_value_percent": 10}, "PBEsol": {"overlap_of_the_atoms'_spins": 0.87, "shells_with_the_same_sign_of_a": "8 of 8", "same_strongest_shell": true, "mean_change_in_the_largest_principal_value_percent": 11}}, "host_crystal": {"space_group": "I4_1/amd", "primitive_cell_Å": ["3.2906 3.2906 2.9854", "-3.2906 -3.2906 2.9854", "3.2906 -3.2906 -2.9854"], "supercell_matrix": [[3, 1, 1], [-1, 0, 2], [-2, -3, -2]], "nearest_image_Å": 13.7}, "run_times": ["a rough start in PBEsol or PBEsol+U, an HSE06 relaxation, and the couplings in HSE06 and then in the three other methods, in VASP (181 atoms): 15,433 s on 16 vCPUs (AMD EPYC)."]}